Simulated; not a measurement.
{"formula": "La6PdAu2N", "space_group": "P2_1/c", "property": "magnetic ground state among collinear orders", "method": {"name": "r²SCAN", "program": "dft", "known_error": "On metals with no moment on V to Ni or in an f shell in our tests, it told rightly whether a magnet has a net moment or is an antiferromagnet in 4 of 7, gave moments to 7 of 18 that have no magnetic order, and made weak magnets' moments several times too large. Its competing phases and elements may have used any of our builds. Put on one zero, their energies agreed within 0.13 meV per atom in nine of ten, but about one magnetic run in fifty ended in another state."}, "notes": ["The values with spin–orbit coupling rest on a further run, with no atom moved and the spins started along c. All the others leave it out."], "caution": "Some of these results are doubtful; see the notes after them.", "structure": {"cell": {"a": 6.944, "b": 7.649, "c": 12.564, "beta": 121.69}, "sites": [["La", "4e", 0.1359, 0.0333, 0.2688], ["La", "4e", 0.2571, 0.669, 0.0634], ["La", "4e", 0.3958, 0.2114, 0.0603], ["Pd", "2a", 0, 0, 0], ["Au", "4e", 0.3187, 0.0973, 0.7652], ["N", "2d", 0.5, 0, 0.5]], "relaxed_in": "r²SCAN", "starting_structure": "a calculated one from the Alexandria database"}, "values": {"magnetic_order": "ferromagnetic", "kind_of_order_is_decided_in_this_method": false, "net_moment_μB_per_formula_unit": 0.48, "magnetisation_T": 0.02, "spin_polarisation_at_fermi_level_percent": -6, "with_spin_orbit": {"net_spin_moment_μB_per_formula_unit": 0.37}, "without_it_on_the_same_k_points": {"net_spin_moment_μB_per_formula_unit": 0.31}, "list_of_orders": [{"order": "parallel spins", "energy_meV_per_magnetic_atom": -2.6}, {"order": "no moments", "energy_meV_per_magnetic_atom": 0}]}, "ground_state": {"method": "r²SCAN", "program": "dft", "energy_above_hull_meV_per_atom": 59}, "notes_on_the_results": {"notes": ["By their coarse meshes of k-points, the list's energies can be several meV off.", "The polarisation is averaged over about 0.1 eV, and is negative since it favours the minority spin.", "The magnetic order is undecided, since the lowest states are too close to rank with confidence. One of them has no moments, and the values are for another. The pairs that N bridges at over 140° are La–N–La at 5.12 Å (180°) and 5.36 Å (180°). The moment lies between the atoms. DFT often gives a metal weak moments that the real one lacks, so this one's may not be real.", "No state is clearly lower than this one, of those found from 11 collinear starts. The list's distances and energies, per magnetic atom, are from rougher runs with fewer k-points, on the structure relaxed from parallel spins. With the full k-points, and relaxed only where that promised a gain, the best other state lies 2.5 meV per magnetic atom higher. Most of the moment lies outside the spheres of the atoms that count as magnetic, so these energies aren't couplings between those atoms' spins. One rougher run, whose opposed spins are slight within the atomic spheres, ended 0.4 meV per magnetic atom above parallel spins, and isn't counted among the other states. The atoms that count as magnetic here are 2/3 of the La.", "Its states at the Fermi level have no value with spin–orbit coupling, since the ground state and the further runs with it and without it don't all have the same net moment, which may or may not be the coupling's doing."]}}